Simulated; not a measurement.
{"formula": "Cd7ZnTe8", "space_group": "F-43m", "property": "point defect", "of": {"defect": "Al on Zn's site"}, "method": {"name": "HSE06 supercell at one k-point, with the atoms held where r²SCAN+rVV10 left them after a search in PBEsol, and corrected for its size", "program": "VASP 6.6.1, with our DFT code for the band gap and the permittivities, and pydefect 0.10.1 for the correction", "known_error": "Twenty donors' levels were 0.13 eV from measured ones on average, but the eight deeper than 0.1 eV were 0.3 off and the worst 1.2."}, "notes": ["Charges from +1 to −1 were calculated, in a supercell of 64 atoms whose images lie 12.9 Å apart. There, at one mean-value k-point, away from Γ, VASP relaxed eight defect structures with PBEsol, and then, with r²SCAN+rVV10, the best at each charge that the defect held. A relaxation stops, often at its first step in the second functional, once it is predicted to gain under 4 meV more in the first or 8 meV in the second, and that gain is counted. One that runs out of steps may have up to 50 meV left. The size correction (after Kumagai and Oba) uses a static permittivity of 10.5.", "A DX centre isn't ruled out, since the search has missed that deep state of charge −1 in other such donors. Only the nearest neighbours are listed, so longer bonds may be left out.", "A shallow level's depth isn't the hybrid's own, since the model takes its mass and permittivity from the study in r²SCAN.", "The remaining notes are on the crystal's structure and ground state.", "Without spin–orbit coupling, a narrow gap in r²SCAN+rVV10 of a compound of Sb, Te, Hg or Tl can be too wide as well as too narrow.", "With spin–orbit coupling a gap in r²SCAN+rVV10 is usually too narrow, so it needn't be nearer the real one than the gap without."], "caution": "Some of these results are doubtful; see the notes after them.", "structure": {"cell": {"a": 12.924}, "sites": [["Cd", "4a", 0, 0, 0], ["Cd", "24g", 0.0015, 0.25, 0.25], ["Zn", "4b", 0.5, 0.5, 0.5], ["Te", "16e", 0.3804, 0.3804, 0.3804], ["Te", "16e", 0.8749, 0.8749, 0.8749]], "relaxed_in": "r²SCAN+rVV10", "starting_structure": "an ordered model of a disordered alloy, made by putting other elements into a structure from the Materials Project or the Crystallography Open Database and relaxing it with the learned potential PET-OMat"}, "values": {"host_band_gap_eV": 1.61, "stable_charges": [1, 0], "transition_levels": [{"charges": "+1/0", "above_valence_band_eV": 1.59, "below_conduction_band_eV": 0.01, "kind": "shallow donor"}]}, "ground_state": {"method": "r²SCAN+rVV10", "program": "our DFT code", "energy_above_hull_meV_per_atom": 7, "magnetic_order": "none"}, "notes_on_the_results": {"notes": ["VASP then ran HSE06 on two of the defect's structures and on the perfect cell, with the atoms held. Those are the states that were stable in r²SCAN or might become so, and the hybrid hasn't tested any other charge. The valence-band top is the perfect cell's highest level, moved by r²SCAN's step from its k-point to the true top, and the gap of 1.6 eV is HSE06's by our DFT code. These values leave out spin–orbit coupling, which narrows the ground state's gap by 0.26 eV.", "As the Fermi level rises through the gap, the defect's charge goes from +1 to 0. (+1/0) is shallow: no deeper state of its electron was found, and a hydrogen-like model with a calculated band mass of 0.11 free-electron masses binds it by roughly 0.014 eV. No negative state was found to be stable in the gap.", "Counting from the valence-band top, the study from r²SCAN+rVV10's energies, in the same gap, has (+1/0) shallow, about 0.014 eV from the conduction-band bottom by a hydrogen-like model.", "At a charge of +1, it has 4 Te at 2.67 Å, where Zn had 4 Te at 2.68 Å.", "In HSE06 some of the charge is in a band at a charge of 0, so that state is left out.", "These further numbers aren't settled. A state at a charge of 0 isn't counted, since some of the charge is in a band. If it is counted, then by HSE06's own states, at +1 and 0, (+1/0) lies 0.40 eV inside the conduction band. The energy of so spread an electron depends on the cell. At its one k-point, the perfect crystal's lowest empty level lies 0.71 eV above the conduction-band bottom, and the electron gains up to 0.06 eV by exchange with itself.", "The remaining notes are on the crystal's structure and ground state.", "The ground state's band edges weren't searched for again with spin–orbit coupling, so its gap with that may be too wide."]}, "run_times": {"this_property": ["Our DFT code, r²SCAN single point, 2 runs (16 atoms): 9 s (16 k-points) and 15 s (4×4×4 k-mesh) on 4 vCPUs (AMD EPYC).", "Our DFT code, r²SCAN single point with band energies, 3 runs (16 atoms): from 8 s (16 k-points, bands at 2 k-points) to 26 s (16 k-points, bands at 22 k-points) on 4 vCPUs (AMD EPYC), summing to 53 s.", "Our DFT code, HSE06 single point (16 atoms, 3×3×3 k-mesh): 67 s on 16 vCPUs (AMD EPYC).", "Our DFT code, r²SCAN DFPT Γ-point phonons, permittivity and Born charges with their ground state (16 atoms, 4×4×4 k-mesh, 4×4×4 k-mesh for the density and further k-points of its own for the field's response): 3.0 min on 16 vCPUs (AMD EPYC).", "pydefect, finite-size charge corrections, 8 runs: 2 to 3 s each on 4 vCPUs (AMD EPYC), summing to 17 s.", "Its runs, timed or not, include those on the perfect crystal, and the semilocal search for the defect's structures."]}}